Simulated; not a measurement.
{"material": "amorphous Al₅₃B₄₀Si₇ oxide", "nominal_atomic_percent": {"Al": 20.91, "B": 15.78, "O": 60.55, "Si": 2.76}, "how_its_cells_were_made": "The learned potential PET-MAD-S 1.6 cooled 6 melts of about 99 atoms (starting temperature 3400 to 3800 K) at 94 to 100 K/ps, with its pressure corrected to DFT's, to 45% of their starting temperature, and then to 300 K in a few ps. VASP, in r²SCAN+rVV10 without spin, then relaxed each glass's atoms and volume at 0 K. Springs kept the hot anions from pairing. So fast a quench leaves more disorder than a real glass has, and the composition may really crystallise or unmix.", "cell": "Number 2 of 6. One cell's values scatter about the glass's.", "atoms_in_the_cell": {"Al": 20, "B": 16, "O": 60, "Si": 3}, "structure": {"method": "A learned potential's quench, last relaxed in r²SCAN+rVV10 by our DFT code.", "cubic_cell_side_angstrom": 10.558, "positions_angstrom": {"Al": [[4.15, 8.12, 6.69], [8.21, 9.17, 2.86], [4.94, 6.97, 9.68], [1.75, 9.82, 7.38], [5.64, 7.62, 4.1], [5.84, 9.79, 0.28], [7.58, 7.47, 10.35], [7.37, 1.18, 2.33], [10.38, 1.31, 8.75], [7.24, 5.39, 5.44], [0.7, 9.11, 2.74], [6.57, 9.85, 5.7], [1.2, 3.21, 0.85], [7.44, 6.04, 2.9], [5.94, 3.52, 3.68], [7.25, 1.78, 9.86], [9.76, 7.25, 5.03], [8.68, 3.46, 1.72], [10.04, 1.32, 3.05], [5.31, 0.17, 3.44]], "B": [[9.78, 8.1, 0.62], [8.32, 8.64, 7.32], [3.44, 8.89, 2.57], [2.58, 5.73, 10.48], [2.01, 1.25, 9.61], [9.88, 3.05, 6.51], [4.44, 1.5, 9.59], [8.34, 9.86, 9.27], [8.68, 3.53, 8.44], [3.96, 0.55, 6.07], [3.29, 10.19, 0.31], [8.47, 3.11, 4.57], [10.44, 0.66, 5.85], [7.04, 5.38, 8.37], [1.78, 7.03, 8.55], [9.11, 5.82, 0.53]], "O": [[7.06, 10.08, 4.06], [1.84, 4.76, 0.47], [5.63, 2.07, 9.38], [2.28, 8.51, 3.07], [8.52, 8.65, 0.87], [4.48, 7.88, 8.33], [8.51, 2.45, 3.38], [7.08, 7.77, 3.04], [8.56, 6.02, 4.42], [5.69, 8.3, 5.74], [8.14, 8.52, 8.78], [9.49, 4.56, 0.57], [9.78, 8.49, 3.67], [7.17, 4.32, 2.53], [3.3, 6.9, 5.79], [7.69, 2.23, 0.91], [3.68, 9.23, 1.19], [6.0, 1.85, 3.22], [1.97, 6.84, 9.87], [5.2, 0.4, 5.47], [3.22, 1.98, 9.36], [6.86, 5.58, 7.07], [9.64, 3.38, 5.22], [3.6, 0.48, 3.21], [0.86, 2.16, 9.95], [2.12, 0.17, 0.06], [7.95, 6.24, 1.16], [3.97, 5.8, 10.5], [10.29, 1.77, 6.88], [7.22, 10.51, 9.81], [1.01, 0.35, 2.81], [6.21, 10.47, 1.79], [4.62, 8.79, 3.3], [4.39, 3.58, 4.42], [6.62, 6.27, 9.32], [8.86, 0.2, 2.32], [0.71, 6.47, 5.31], [7.65, 4.27, 8.91], [1.47, 0.63, 8.41], [8.91, 7.74, 6.54], [1.76, 5.92, 7.72], [2.49, 2.31, 1.62], [3.41, 9.92, 6.62], [8.73, 2.25, 8.92], [6.01, 5.86, 4.22], [9.64, 6.9, 10.35], [3.36, 1.76, 6.17], [7.77, 9.83, 6.91], [9.81, 0.88, 4.73], [0.55, 10.13, 6.19], [1.65, 8.27, 8.0], [2.31, 4.34, 5.82], [7.26, 3.61, 5.05], [10.37, 2.73, 1.94], [9.54, 10.39, 9.14], [5.94, 8.1, 0.12], [9.55, 3.95, 7.48], [1.96, 2.36, 4.17], [0.34, 8.51, 1.15], [4.45, 0.13, 10.14]], "Si": [[3.06, 3.08, 5.15], [2.01, 5.94, 6.1], [2.34, 1.39, 2.9]]}}, "density": {"method": "The volume that VASP's r²SCAN+rVV10 gave after the learned potential's quench.", "known_error": "It was 4% from the measured density (root mean square) in 45 oxide glasses and dense films.", "g_per_cm3": 2.48}, "thermal_conductivity": {"method": "Calculated by the harmonic theory of Allen and Feldman, in r²SCAN+rVV10 without spin, by our plane-wave PAW DFT code. That relaxed the cell's atoms again at its volume, to 0.003 eV/Å, and found its force constants by perturbation theory, at 500 eV and Γ. They were interpolated to 4×4×4 wavevectors, with the long-ranged forces of the Born charges. A mode's diffusivity sums its couplings to the others by the heat flux, and we gave that sum's delta function a Gaussian's standard deviation of 1.7 meV, which is four spacings of the lower half of the modes. The modes have Bose–Einstein statistics, and the structure is frozen at every temperature. Anharmonicity, the long free paths of sound waves, any electrons' heat and a film's interfaces are left out.", "known_error": "It usually reads low, and it failed its check on films. For about 55 bulk oxide glasses at room temperature, it gave a median 0.8 of the measured value, and 0.65 to 1.1 for eight in ten. About a quarter of those were measured as diffusivities, which we multiplied by our own heat capacities. For 19 oxide and nitride films the median was 0.8 too, but that range was 0.5 to 1.6, and it predicted the changes between one laboratory's films no better than assuming none. In–Zn and In–Ga–Zn oxides read 0.45 to 0.75, and no oxide of Hf or Zr could be checked. Other temperatures are nearly unchecked, and the cold values can be much lower still, as Si₃N₄'s was at 100 K.", "at_300_k_w_per_m_k": 0.939, "along_x_y_and_z_at_300_k_w_per_m_k": [1.03, 0.97, 0.82], "by_temperature_w_per_m_k": {"100 K": 0.421, "150 K": 0.612, "200 K": 0.755, "250 K": 0.86, "300 K": 0.939, "400 K": 1.04, "500 K": 1.11, "600 K": 1.15}}, "dielectric_response": {"method": "Perturbation theory in r²SCAN+rVV10 by our DFT code, on a shifted 2×2×2 mesh, with the ions' part from the harmonic modes at Γ. One soft mode can dominate that part in a cell.", "known_error": "These weren't themselves checked against measurements. In 356 oxide cells both constants were a median 2% above those of a method in VASP, whose static constant erred by about 25% against measured oxides. That one was 1.6 to 1.8 times too high for five of nine films with much La or Zr, and only 0.4 to 0.6 of the four highest measured constants, those of Nb₂O₅, SrTa₂O₆, LaLuO₃ and a bismuth borate.", "electronic_dielectric_constant": 2.43, "static_dielectric_constant": 5.58, "mean_born_charges_e": {"Al": 2.75, "B": 2.19, "O": -1.66, "Si": 3.26}}, "run_times": ["r²SCAN+rVV10 relaxation, perturbation theory with a field and Allen–Feldman sums in our DFT code (99 atoms): 340 s on 16 vCPUs (AMD EPYC)."]}